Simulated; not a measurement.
{"material": "amorphous Sn₃₉Zn₃₅Mg₂₆ oxide", "family": "amorphous oxide semiconductors", "design": {"base": "Zn", "second": "Mg", "second_percent": 26, "third": "Sn", "third_percent": 39, "fourth": null, "fourth_percent": 0}, "nominal_atomic_percent": {"Mg": 10.88, "O": 58.16, "Sn": 16.32, "Zn": 14.64}, "method": "One cell of this glass, which learned potentials quenched from the melt and DFT then relaxed. One cell's values scatter about the glass's. Springs kept the hot anions from pairing. So fast a quench leaves more disorder than a real glass has, and the composition may really crystallise or unmix. VASP then calculated the cells in r²SCAN+rVV10 at one k-point, without spin. A cell counts as relaxed if no force is over 0.15 eV/Å. A learned potential proposes how the ions follow a strain or a field, and directions in which it slides are pinned. That can leave one cell's modulus a fifth too high. The moduli are Voigt's averages, an upper bound. Neighbours are counted within 1.32 times the cation's usual distance to its three nearest anions, and their means are over the cations. The mean bond length averages each kind of bond's median. The formation energy is from the elements' crystals and molecules, whose runs had their own cutoff and k-meshes, with no correction. The electrons' responses are plain r²SCAN's. The spectrum is of independent electrons on a finer mesh, with the empty bands raised by HSE06's shift. Tauc's line is fitted where α is 30,000 to 200,000 per cm, and no gap is given where it ends well below the cells' lowest transitions. The index is at 633 nm, from ε∞ in a finite field, with that spectrum's dispersion.", "check_against_measurements": {"summary": "Against measurements on dense films and bulk glasses of oxides and oxynitrides, this method's mean error, and its root-mean-square error in a change, were: density 1% low and 5% (45 cases); Young's modulus 18% low and 21% (29 cases); index 1% high and 3% (34 cases); dielectric constant κ 3% low and 37% (76 cases); Tauc gap 13% low and 23% (31 cases, and 1 with no value). Over amorphous materials of all sorts, they were 1% high and 2% for 50 bond lengths, and 1% high and 13% for 53 coordination numbers. No formation energy or thermal conductivity was compared.", "properties": {"density": {"bar": "met", "least_change_taken_as_resolved": "12%"}, "Young's modulus": {"bar": "missed, with an error in a change of 21% (23% among films), against a bar of 11% and 64% for predicting no change", "least_change_taken_as_resolved": "26%"}, "refractive index": {"bar": "missed, with an error in a change of 4.1% among films, against a bar of 3.5% and 19% for predicting no change", "least_change_taken_as_resolved": "7%"}, "dielectric constant κ": {"bar": "missed, with an error in a change of 37% (45% among films), against a bar of 15% and 90% for predicting no change", "least_change_taken_as_resolved": "57%"}, "mean bond length": {"bar": "missed, with an error in a change of 2.7% among films, against a bar of 2% and 22% for predicting no change", "least_change_taken_as_resolved": "4%"}, "mean coordination number": {"bar": "missed, with an error in a change of 13% (15% among films), against a bar of 10% and 69% for predicting no change", "least_change_taken_as_resolved": "17%"}}}, "atoms_in_the_cell": {"Mg": 11, "O": 60, "Sn": 17, "Zn": 15}, "density_g_per_cm3": 5.771, "youngs_modulus_gpa": 138.241, "mean_coordination": 5.349, "mean_bond_length_angstrom": 2.053, "formation_energy_ev_per_atom": -1.967, "bulk_modulus_gpa": 123.044, "shear_modulus_gpa": 52.653, "failures": [], "structure_from_the_learned_potential": {"cubic_cell_side_angstrom": 10.689, "positions_angstrom": {"Mg": [[3.753, 4.775, 0.702], [1.43, 4.308, 1.832], [6.147, 1.586, 4.924], [9.141, 4.694, 1.178], [4.297, 3.879, 4.158], [8.904, 1.791, 5.528], [4.918, 7.07, 8.43], [1.863, 10.061, 0.104], [3.625, 9.97, 4.172], [8.644, 9.719, 0.179], [10.61, 10.31, 8.748]], "O": [[7.56, 8.317, 7.017], [4.631, 2.811, 5.937], [3.279, 3.481, 2.103], [8.712, 1.39, 10.432], [5.136, 7.733, 5.771], [9.375, 8.496, 9.369], [1.17, 3.622, 3.671], [6.634, 9.906, 0.146], [2.624, 9.244, 5.875], [2.199, 1.246, 0.673], [6.016, 4.782, 4.847], [10.174, 8.423, 3.553], [0.952, 6.586, 4.91], [8.142, 10.427, 2.198], [4.935, 1.572, 0.184], [4.545, 5.252, 7.76], [2.84, 3.871, 9.934], [1.582, 4.178, 7.303], [8.042, 7.962, 1.227], [9.43, 3.427, 8.348], [6.38, 3.113, 8.822], [1.464, 9.11, 8.991], [10.391, 1.697, 2.203], [2.572, 0.776, 3.386], [7.286, 5.534, 7.212], [7.667, 3.301, 1.303], [1.475, 8.349, 1.121], [10.58, 10.374, 0.103], [3.753, 9.506, 0.064], [5.6, 4.863, 0.59], [5.333, 7.524, 1.584], [6.654, 0.271, 8.207], [0.932, 6.135, 9.473], [2.581, 6.985, 7.354], [10.206, 0.456, 4.68], [7.96, 2.285, 3.86], [3.706, 6.553, 9.972], [1.629, 1.447, 5.958], [0.932, 1.484, 9.002], [10.378, 6.033, 2.196], [7.229, 8.425, 3.727], [7.641, 5.563, 2.285], [5.355, 2.4, 3.245], [7.535, 10.634, 5.463], [9.417, 0.81, 7.534], [9.853, 6.336, 7.428], [4.839, 10.372, 2.631], [8.621, 6.3, 4.85], [10.225, 3.445, 5.723], [3.131, 5.264, 4.956], [10.504, 8.98, 6.704], [2.897, 8.106, 3.532], [6.521, 7.241, 9.473], [4.827, 0.128, 5.551], [0.052, 3.721, 0.469], [7.422, 2.652, 6.5], [2.505, 6.048, 1.777], [8.601, 5.717, 10.208], [4.827, 9.028, 8.162], [3.66, 0.689, 8.431]], "Sn": [[8.365, 1.657, 2.011], [7.969, 1.941, 8.468], [5.194, 10.548, 9.634], [1.226, 4.619, 5.394], [8.684, 7.103, 3.01], [3.174, 7.247, 5.426], [6.002, 9.569, 6.554], [3.453, 7.693, 0.886], [8.236, 6.981, 8.497], [6.37, 9.251, 2.044], [0.158, 1.706, 0.172], [6.812, 6.382, 0.553], [0.904, 1.675, 3.917], [3.936, 1.562, 1.999], [5.893, 4.01, 6.961], [1.129, 7.301, 2.881], [2.673, 5.306, 8.598]], "Zn": [[9.945, 7.405, 5.662], [0.75, 7.547, 7.872], [10.284, 4.75, 9.416], [6.719, 6.557, 5.38], [2.945, 9.477, 7.847], [0.388, 2.49, 7.436], [8.745, 9.893, 4.019], [6.135, 3.144, 0.029], [8.936, 4.579, 6.678], [2.876, 2.02, 9.596], [0.948, 10.242, 5.827], [8.751, 9.833, 6.842], [6.915, 3.942, 3.283], [0.261, 7.787, 10.354], [3.543, 1.383, 6.561]]}}, "structure_relaxed_by_dft": {"cubic_cell_side_angstrom": 10.673, "positions_angstrom": {"Mg": [[3.742, 4.768, 0.703], [1.418, 4.305, 1.834], [6.139, 1.586, 4.909], [9.136, 4.685, 1.171], [4.281, 3.88, 4.142], [8.89, 1.778, 5.518], [4.907, 7.059, 8.427], [1.854, 10.035, 0.114], [3.62, 9.953, 4.167], [8.627, 9.706, 0.176], [10.596, 10.291, 8.734]], "O": [[7.551, 8.295, 6.993], [4.62, 2.811, 5.919], [3.266, 3.471, 2.097], [8.694, 1.373, 10.405], [5.132, 7.735, 5.748], [9.352, 8.488, 9.348], [1.18, 3.624, 3.669], [6.617, 9.887, 0.152], [2.616, 9.233, 5.854], [2.191, 1.239, 0.673], [6.002, 4.782, 4.833], [10.164, 8.409, 3.553], [0.951, 6.583, 4.903], [8.131, 10.404, 2.198], [4.928, 1.562, 0.184], [4.53, 5.25, 7.746], [2.839, 3.861, 9.917], [1.576, 4.174, 7.295], [8.043, 7.949, 1.231], [9.406, 3.424, 8.322], [6.358, 3.109, 8.802], [1.466, 9.098, 8.989], [10.368, 1.711, 2.203], [2.565, 0.768, 3.382], [7.27, 5.531, 7.198], [7.664, 3.295, 1.285], [1.468, 8.335, 1.131], [10.56, 10.352, 0.111], [3.747, 9.496, 0.077], [5.592, 4.855, 0.611], [5.334, 7.511, 1.592], [6.65, 0.271, 8.199], [0.936, 6.132, 9.468], [2.574, 6.982, 7.343], [10.192, 0.451, 4.669], [7.944, 2.27, 3.852], [3.706, 6.538, 9.97], [1.624, 1.461, 5.943], [0.93, 1.471, 8.986], [10.372, 6.016, 2.194], [7.221, 8.395, 3.733], [7.64, 5.546, 2.284], [5.349, 2.403, 3.234], [7.521, 10.619, 5.454], [9.408, 0.813, 7.516], [9.843, 6.318, 7.416], [4.845, 10.364, 2.643], [8.627, 6.271, 4.848], [10.202, 3.432, 5.698], [3.125, 5.256, 4.953], [10.492, 8.976, 6.71], [2.912, 8.093, 3.519], [6.51, 7.23, 9.462], [4.818, 0.133, 5.541], [0.055, 3.72, 0.461], [7.411, 2.652, 6.482], [2.507, 6.033, 1.79], [8.594, 5.71, 10.187], [4.823, 9.014, 8.15], [3.656, 0.686, 8.416]], "Sn": [[8.348, 1.65, 2.003], [7.954, 1.94, 8.454], [5.182, 10.531, 9.62], [1.216, 4.619, 5.391], [8.68, 7.082, 3.01], [3.179, 7.232, 5.418], [5.995, 9.558, 6.542], [3.452, 7.683, 0.897], [8.221, 6.965, 8.477], [6.365, 9.235, 2.05], [0.157, 1.704, 0.17], [6.808, 6.372, 0.554], [0.901, 1.679, 3.907], [3.927, 1.555, 1.994], [5.879, 4.013, 6.94], [1.135, 7.29, 2.883], [2.665, 5.305, 8.589]], "Zn": [[9.931, 7.409, 5.662], [0.747, 7.542, 7.872], [10.276, 4.743, 9.381], [6.716, 6.563, 5.36], [2.935, 9.461, 7.826], [0.383, 2.483, 7.423], [8.739, 9.876, 4.015], [6.118, 3.141, 0.022], [8.906, 4.577, 6.63], [2.871, 2.012, 9.582], [0.944, 10.229, 5.809], [8.732, 9.817, 6.852], [6.893, 3.933, 3.266], [0.242, 7.768, 10.353], [3.536, 1.383, 6.549]]}}, "run_times": ["melt and quench on the learned potential PET-MAD-S 1.6 (with VASP's single points, to correct its pressure), 6 runs (98 to 103 atoms): 2,509 to 4,896 s each on 16 vCPUs (AMD EPYC).", "r²SCAN+rVV10 relaxation in VASP, 6 runs (98 to 103 atoms): 650 to 1,704 s each on 16 vCPUs (AMD EPYC, Intel Xeon).", "r²SCAN response to a field in VASP, 4 runs (98 to 103 atoms): 2,914 to 3,654 s each on 16 vCPUs (AMD EPYC).", "r²SCAN+rVV10 force constants in VASP, 4 runs (98 to 103 atoms): 1,073 to 2,163 s each on 16 vCPUs (AMD EPYC, Intel Xeon).", "r²SCAN+rVV10 elastic constants in VASP, 6 runs (98 to 103 atoms): 1,834 to 3,474 s each on 16 vCPUs (AMD EPYC, Intel Xeon).", "HSE06 levels in VASP, 4 runs (98 to 103 atoms): 191 to 390 s each on 16 vCPUs (AMD EPYC).", "r²SCAN optical spectrum in VASP, 4 runs (98 to 103 atoms): 1,402 to 2,655 s each on 16 vCPUs (AMD EPYC, Intel Xeon).", "r²SCAN response to a field in VASP (again, by damped steps, as the Born charges had missed their sum rule) (103 atoms): 4,276 s on 16 vCPUs (AMD EPYC)."]}